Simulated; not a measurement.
{"formula": "NaLiYCl5", "space_group": "C2/c", "property": "orbital make-up of the electronic states", "method": {"name": "r²SCAN+rVV10, with Löwdin's projections of the states", "program": "our DFT code", "known_error": "In our tests on 61 crystals, our DFT code and VASP agreed within 0.05 eV on a centre and 1 point on a share nine times in ten, but another choice of orbitals often changes a share by 10 to 60% of itself, and typically moves a centre by 0.1 eV, or by 0.3 for an early metal's d and 0.7 for a metal's p."}, "notes": ["Our DFT code projects the states on free atoms' orbitals, made orthogonal by Löwdin's method, and our own script averages over energy, so counts and shares are approximate.", "A shell's centre is the mean energy of the middle 80% of its filled states, over all its element's atoms, and its marks are the means around their 10% and 90% points. Its count includes its share of the bonds, so a formally empty shell has one too.", "Energies are from the valence-band top, and states are counted down to −17 eV. A shell may have gaps between its marks, so its centre is a mean and needn't be a level. Weight in a distant band can pull a mark far out, and the centre too.", "The shares of the highest filled and the lowest empty state are means over any states that are degenerate with them. Those within 0.3 eV can differ, since a flatter band nearby can outweigh that state.", "The rest of the states lies in shells that aren't named, such as most elements' outer s, or in no orbital, as between the atoms. Most metals' empty p shells aren't projected on, so their neighbours' counts and shares take in part of that weight.", "The d shell of Y is wide enough to take in part of the neighbours' states, so its weight in the filled states can be too high.", "The remaining notes are on the crystal's structure and ground state.", "The gap of a halide in r²SCAN+rVV10 is typically 25 to 35% too narrow, by our tests."], "structure": {"cell": {"a": 8.064, "b": 11.671, "c": 9.474, "beta": 111.78}, "sites": [["Na", "4e", 0, 0.3824, 0.25], ["Li", "4e", 0, 0.6944, 0.25], ["Y", "4a", 0, 0, 0], ["Cl", "4e", 0, 0.1036, 0.25], ["Cl", "8f", 0.1521, 0.1867, 0.6431], ["Cl", "8f", 0.1725, 0.4284, 0.9466]], "relaxed_in": "r²SCAN+rVV10", "starting_structure": "a calculated one from the Alexandria database"}, "values": {"filled_shells": {"Y 4d": {"electrons_per_atom": 1.6, "centre_eV": null, "lower_mark_eV": null, "upper_mark_eV": -0.8}, "Cl 3p": {"electrons_per_atom": 5.6, "centre_eV": -1.06, "lower_mark_eV": -2.1, "upper_mark_eV": -0.2}}, "shares_within_0.3_eV_of_the_valence_band_top_percent": {"Cl 3p": 98, "Y 4d": 1, "the rest": 1}, "shares_within_0.3_eV_of_the_conduction_band_bottom_percent": {"Y 4d": 83, "Cl 3p": 8, "the rest": 9}, "shares_of_the_highest_filled_state_percent": {"Cl 3p": 100}, "shares_of_the_lowest_empty_state_percent": {"Y 4d": 85, "Cl 3p": 5, "the rest": 10}}, "ground_state": {"method": "r²SCAN+rVV10", "program": "our DFT code", "energy_above_hull_meV_per_atom": 41, "magnetic_order": "none"}, "notes_on_the_results": {"notes": ["Part of Y 4d lies far down, among the s bands, which pull its lower mark down to −13.2 eV, and can pull its centre too, which comes out at −3.19 eV, so neither is given as a value."]}, "run_times": {"this_property": ["Our DFT code, r²SCAN+rVV10 single point with density of states (16 atoms, 48 k-points, 567-point k-mesh for the density of states): 37 s on 16 vCPUs (Intel Xeon)."]}}